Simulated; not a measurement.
{"formula": "TbYNBr3", "space_group": "C2/m", "property": "refractive index and optical absorption", "method": {"name": "r²SCAN+rVV10 by independent particles, moved to HSE06's gap, without excitons, local fields, phonons or spin–orbit coupling", "program": "our DFT code", "known_error": "We have no test with 4f electrons held in the core, and in our tests on 54 other crystals with direct gaps over 1.2 eV, it missed the refractive index measured below the gap by 3% on average."}, "notes": ["Local fields would lower the index and the absorption most for light polarised perpendicular to its layers. In our tests on four layered semiconductors, that index less the one within the layers was 0.2 to 0.6 too high, so a large birefringence may be half the real one, and a small one many times too small or of the wrong sign. The 4f electrons of Tb are held in the core, so every transition from or to them is missing, and the real crystal can absorb light below these onsets.", "The onsets share the error of HSE06's gap. In our tests on six semiconductors with 4f electrons in the core, HSE06's gap was narrower than the measured one, mostly an edge of absorption, by 0.35 eV on average and by up to 0.6.", "Coordinates of k are in the reciprocal axes of the conventional cell.", "The remaining notes are on the crystal's structure and ground state.", "Tb is calculated as trivalent, with its 4f electrons held in the core, so their moment and levels are left out. Its PAW file is pslibrary's, regenerated with an added f projector that was set by agreement with VASP.", "The gap in r²SCAN+rVV10 is usually too narrow, but the 4f levels that are left out, above all Pr's and Tb's, can really lie inside a wide gap, and make the real one narrower still."], "values": {"refractive_index_at_long_wavelengths": 2.08, "electronic_permittivity": 4.31, "refractive_index_at_589_nm": 2.14, "refractive_index_at_589_nm_by_polarisation": {"at 22° from a": 2.11, "along b": 2.14, "at 54° from c": 2.18}, "birefringence_at_long_wavelengths": 0.059, "birefringence_at_589_nm": 0.068, "abbe_number": 22, "onset_of_direct_absorption_at_1_per_μm_eV": 3.29, "onset_above_band_gap_eV": 0.52, "onset_of_direct_absorption_at_10_per_μm_eV": 4.92, "direct_absorption_at_589_nm_per_μm": 0, "efficiency_of_an_ideal_solar_cell_0.5_μm_thick_by_direct_absorption_percent": 1.6}, "structure": {"cell": {"a": 16.84, "b": 3.859, "c": 11.004, "beta": 121.23}, "sites": [["Tb", "4i", 0.1346, 0, 0.2867], ["Y", "4i", 0.4194, 0, 0.0447], ["N", "4i", 0.4263, 0, 0.8466], ["Br", "4i", 0.0483, 0, 0.7394], ["Br", "4i", 0.2249, 0, 0.1169], ["Br", "4i", 0.3376, 0, 0.4849]], "relaxed_in": "r²SCAN+rVV10", "starting_structure": "a calculated one from the Open Quantum Materials Database"}, "ground_state": {"method": "r²SCAN+rVV10", "program": "our DFT code", "energy_above_hull_meV_per_atom": 8, "magnetic_order_without_4f_moments": "none"}, "notes_on_the_results": {"notes": ["Every transition is moved up by 0.70 eV, which makes the least direct gap 3.24 eV, as in HSE06. The band gap in HSE06 is 2.78 eV, and without phonons nothing is absorbed between the two.", "The transition across r²SCAN+rVV10's least direct gap, at a point near k = (0.54, 0, −0.06), is weak: its Kane energy 2|p|²/m is 0.10 eV, as a mean over polarisations. The first transition at that point whose mean Kane energy is 1 eV or more lies 1.83 eV higher.", "Some polarisation reaches 1 per μm at 3.24 eV, and each has done so by 3.60 eV. But they don't all reach it at once until 3.77 eV.", "Up to 10 eV, the mean ε₂, smoothed by 0.1 eV, has a peak of 6.9 at 8.6 eV.", "Sunlight (AM1.5G) offers 3.3 mA/cm² above the band gap of 2.78 eV, of which a film 500 nm thick on a mirror, with no reflection at its front, absorbs 0.7 by direct transitions. With only the radiative loss of a perfect absorber with that gap, a film's efficiency would be 1.6%. With so indirect a gap a real film also absorbs with a phonon's help, as silicon does, and could be far more efficient."]}, "run_times": {"this_property": ["Our DFT code, HSE06 single point with band energies (12 atoms, 36 k-points, bands at 4 k-points): 2.2 min on 16 vCPUs (Intel Xeon).", "Our DFT code, r²SCAN+rVV10 single point with independent-particle optics (12 atoms, 60 k-points, 15-point k-mesh for the optics, 124 bands, k·p interpolation between the k-points): 2.7 min on 4 vCPUs (Intel Xeon).", "Our DFT code, r²SCAN+rVV10 single point with independent-particle optics (12 atoms, 60 k-points, 1 k-point for the optics, 45 empty bands): 66 s on 4 vCPUs (Intel Xeon).", "Together these used 51 vCPU-minutes."]}}